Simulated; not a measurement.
{"material": "amorphous La₀.₉Be₀.₁O₀.₈₈N₀.₃₈ on GaN", "family": "amorphous insulators on GaN and silicon carbide", "design": {"channel": "GaN", "host": "La", "guest": "Be", "share": 0.1, "nitrogen": 0.3}, "what": "one periodic stack of amorphous La₀.₉Be₀.₁O₀.₈₈N₀.₃₈ and GaN(0001), with two interfaces", "formula": "Be5Ga120La42H18N140O47", "method": "Quenched from the melt with the learned potential PET-MAD, and partly relaxed in r²SCAN with the channel's inner planes held. The barriers use this stack's line-up, HSE06 edges for the channel, and dielectric-dependent PBE0 edges for the vibrating glass. The channel is two mirrored halves, whose backs are capped with hydrogen and face each other across a gap.", "check_against_measurements": {"summary": "Barriers for holes were compared with 18 photoemission values from three groups, mostly of simple oxides on GaN. A change of insulator within one group's values was 0.63 eV off, against 1.03 eV for predicting no change, but among the metal oxides alone it was hardly better than predicting no change. Barriers for electrons failed the same check (1.6 eV off, no better than no change), and oxynitrides, the interface's own dipole and the other properties are unchecked.", "properties": {"barrier for holes": {"bar": "missed, with an error in a change of 0.63 eV, where 0.5 was allowed and predicting no change gives 1.03", "least_change_taken_as_resolved": "0.65 eV"}}, "failed": {"barrier for electrons": "an error in a change of 1.63 eV, against a bar of 0.50 and 1.60 for predicting no change"}}, "known_limit": "Against 12 measured cases on GaN and SiC, ten of this method's conduction edges were within about 0.8 eV, as often high as low. MgO's was about 3 eV too low, and that of an oxide of Al and Ti 1.5 eV too high. So a change in the barrier for electrons between insulators was no better than predicting none.", "caveats": ["By our own rule, a cell is partly crystallised if its cations' strongest Bragg peak is over half a perfect crystal's. Glassy ones have 0.15 to 0.4 of it, and some lie between.", "The hybrid's gaps of these glasses can miss those of real films by about 2 eV either way. Silica's is 9.9 eV against a measured 8.9 (Afanas'ev and Stesmans, 2000), and MgO's barriers on GaN are 2.3 eV for holes and 0.1 for electrons, against a measured 1.2 and 2.8 (Supardan and colleagues, 2019)."], "against_photoemission": "This very pair wasn't compared. In the check's La₂O₃ on GaN, the barrier for holes is 0.97 eV below one group's measured value. Nitrogen moves the valence edge, and this design may miss by another amount.", "quench_ps": 13.8, "partly_crystallised": false, "strongest_bragg_peak_of_the_cations": 0.231, "barriers_ev": {"electrons": 1.052, "holes": -1.044}, "r2scan_gap_at_one_k_point_ev": 1.028, "largest_force_left_ev_angstrom": 0.091, "structure_from_learned_potential": {"lattice_angstrom": [[9.567, 5.524, 0.0], [-9.567, 5.524, 0.0], [0.0, 0.0, 50.738]], "sites_fractional": [["Ga", 0.9967, 0.4985, 0.5542], ["Ga", 0.1625, 0.83, 0.5437], ["Ga", 0.0109, 0.998, 0.5544], ["Ga", 0.1623, 0.3289, 0.5565], ["Ga", 0.3335, 0.668, 0.546], ["Ga", 0.3507, 0.1703, 0.5544], ["Ga", 0.4974, 0.4975, 0.5554], ["Ga", 0.666, 0.8332, 0.5558], ["Ga", 0.4994, 0.0204, 0.555], ["Ga", 0.6462, 0.3095, 0.5494], ["Ga", 0.8234, 0.6586, 0.5535], ["Ga", 0.832, 0.1726, 0.5567], ["N", 0.1642, 0.6633, 0.5387], ["N", 0.3278, 0.996, 0.5388], ["N", 0.177, 0.169, 0.5426], ["N", 0.3305, 0.4984, 0.5419], ["N", 0.4988, 0.8426, 0.5434], ["N", 0.4981, 0.3396, 0.5381], ["N", 0.6605, 0.6661, 0.5413], ["N", 0.8386, 0.0017, 0.5435], ["N", 0.6693, 0.159, 0.5382], ["N", 0.8234, 0.4884, 0.5415], ["N", 0.9923, 0.8239, 0.5396], ["N", 0.001, 0.334, 0.5415], ["Ga", 0.1648, 0.664, 0.4996], ["Ga", 0.3355, 0.0025, 0.5004], ["Ga", 0.1687, 0.1675, 0.5031], ["Ga", 0.3329, 0.4963, 0.5019], ["Ga", 0.503, 0.8375, 0.5021], ["Ga", 0.4995, 0.3347, 0.5008], ["Ga", 0.6651, 0.6661, 0.5026], ["Ga", 0.8342, 0.0014, 0.5036], ["Ga", 0.6685, 0.1659, 0.5007], ["Ga", 0.8321, 0.4985, 0.5023], ["Ga", 0.9961, 0.8327, 0.5006], ["Ga", 0.9997, 0.3324, 0.5029], ["N", 0.0, 0.5, 0.4892], ["N", 0.1667, 0.8333, 0.4892], ["N", 0.0, 0.0, 0.4892], ["N", 0.1667, 0.3333, 0.4892], ["N", 0.3333, 0.6667, 0.4892], ["N", 0.3333, 0.1667, 0.4892], ["N", 0.5, 0.5, 0.4892], ["N", 0.6667, 0.8333, 0.4892], ["N", 0.5, 0.0, 0.4892], ["N", 0.6667, 0.3333, 0.4892], ["N", 0.8333, 0.6667, 0.4892], ["N", 0.8333, 0.1667, 0.4892], ["Ga", 0.0, 0.5, 0.4506], ["Ga", 0.1667, 0.8333, 0.4506], ["Ga", 0.0, 0.0, 0.4506], ["Ga", 0.1667, 0.3333, 0.4506], ["Ga", 0.3333, 0.6667, 0.4506], ["Ga", 0.3333, 0.1667, 0.4506], ["Ga", 0.5, 0.5, 0.4506], ["Ga", 0.6667, 0.8333, 0.4506], ["Ga", 0.5, 0.0, 0.4506], ["Ga", 0.6667, 0.3333, 0.4506], ["Ga", 0.8333, 0.6667, 0.4506], ["Ga", 0.8333, 0.1667, 0.4506], ["N", 0.1667, 0.6667, 0.438], ["N", 0.3333, 1.0, 0.438], ["N", 0.1667, 0.1667, 0.438], ["N", 0.3333, 0.5, 0.438], ["N", 0.5, 0.8333, 0.438], ["N", 0.5, 0.3333, 0.438], ["N", 0.6667, 0.6667, 0.438], ["N", 0.8333, 1.0, 0.438], ["N", 0.6667, 0.1667, 0.438], ["N", 0.8333, 0.5, 0.438], ["N", 0.0, 0.8333, 0.438], ["N", 1.0, 0.3333, 0.438], ["Ga", 0.1667, 0.6667, 0.3994], ["Ga", 0.3333, 1.0, 0.3994], ["Ga", 0.1667, 0.1667, 0.3994], ["Ga", 0.3333, 0.5, 0.3994], ["Ga", 0.5, 0.8333, 0.3994], ["Ga", 0.5, 0.3333, 0.3994], ["Ga", 0.6667, 0.6667, 0.3994], ["Ga", 0.8333, 1.0, 0.3994], ["Ga", 0.6667, 0.1667, 0.3994], ["Ga", 0.8333, 0.5, 0.3994], ["Ga", 0.0, 0.8333, 0.3994], ["Ga", 1.0, 0.3333, 0.3994], ["N", 0.0, 0.5, 0.3868], ["N", 0.1667, 0.8333, 0.3868], ["N", 0.0, 0.0, 0.3868], ["N", 0.1667, 0.3333, 0.3868], ["N", 0.3333, 0.6667, 0.3868], ["N", 0.3333, 0.1667, 0.3868], ["N", 0.5, 0.5, 0.3868], ["N", 0.6667, 0.8333, 0.3868], ["N", 0.5, 0.0, 0.3868], ["N", 0.6667, 0.3333, 0.3868], ["N", 0.8333, 0.6667, 0.3868], ["N", 0.8333, 0.1667, 0.3868], ["Ga", 0.0, 0.5, 0.3482], ["Ga", 0.1667, 0.8333, 0.3482], ["Ga", 0.0, 0.0, 0.3482], ["Ga", 0.1667, 0.3333, 0.3482], ["Ga", 0.3333, 0.6667, 0.3482], ["Ga", 0.3333, 0.1667, 0.3482], ["Ga", 0.5, 0.5, 0.3482], ["Ga", 0.6667, 0.8333, 0.3482], ["Ga", 0.5, 0.0, 0.3482], ["Ga", 0.6667, 0.3333, 0.3482], ["Ga", 0.8333, 0.6667, 0.3482], ["Ga", 0.8333, 0.1667, 0.3482], ["N", 0.1667, 0.6667, 0.3356], ["N", 0.3333, 1.0, 0.3356], ["N", 0.1667, 0.1667, 0.3356], ["N", 0.3333, 0.5, 0.3356], ["N", 0.5, 0.8333, 0.3356], ["N", 0.5, 0.3333, 0.3356], ["N", 0.6667, 0.6667, 0.3356], ["N", 0.8333, 1.0, 0.3356], ["N", 0.6667, 0.1667, 0.3356], ["N", 0.8333, 0.5, 0.3356], ["N", 0.0, 0.8333, 0.3356], ["N", 1.0, 0.3333, 0.3356], ["H", 0.3333, 1.0, 0.3155], ["H", 0.1667, 0.1667, 0.3155], ["H", 0.3333, 0.5, 0.3155], ["H", 0.5, 0.8333, 0.3155], ["H", 0.6667, 0.6667, 0.3155], ["H", 0.6667, 0.1667, 0.3155], ["H", 0.8333, 0.5, 0.3155], ["H", 0.0, 0.8333, 0.3155], ["H", 1.0, 0.3333, 0.3155], ["Ga", 0.0057, 0.5183, 0.9997], ["Ga", 0.1699, 0.8564, 0.0016], ["Ga", 0.0203, 0.9981, 0.9994], ["Ga", 0.1617, 0.3365, 0.9977], ["Ga", 0.3443, 0.6722, 0.9992], ["Ga", 0.3153, 0.15, 0.0003], ["Ga", 0.4987, 0.4928, 0.9982], ["Ga", 0.6732, 0.8315, 0.0071], ["Ga", 0.4994, 0.0003, 0.0006], ["Ga", 0.6726, 0.3345, 0.9986], ["Ga", 0.8377, 0.6783, 0.9971], ["Ga", 0.8284, 0.1567, 0.9999], ["N", 0.1782, 0.6822, 0.0109], ["N", 0.3416, 0.0039, 0.0154], ["N", 0.1651, 0.1767, 0.0132], ["N", 0.3335, 0.4998, 0.011], ["N", 0.5079, 0.8374, 0.0131], ["N", 0.4956, 0.3236, 0.0101], ["N", 0.6631, 0.6595, 0.0125], ["N", 0.8447, 0.9982, 0.0118], ["N", 0.6678, 0.1663, 0.0124], ["N", 0.8328, 0.507, 0.0113], ["N", 0.9972, 0.8296, 0.0152], ["N", 0.9946, 0.3378, 0.0104], ["Ga", 0.1684, 0.6693, 0.0507], ["Ga", 0.3343, 0.0006, 0.0527], ["Ga", 0.1667, 0.1685, 0.0514], ["Ga", 0.3332, 0.4992, 0.0504], ["Ga", 0.4992, 0.8339, 0.0521], ["Ga", 0.4992, 0.3311, 0.0502], ["Ga", 0.6666, 0.6632, 0.0516], ["Ga", 0.8372, 0.0019, 0.0517], ["Ga", 0.6666, 0.1671, 0.051], ["Ga", 0.8332, 0.5013, 0.0504], ["Ga", 0.9989, 0.8323, 0.0523], ["Ga", 0.9998, 0.3343, 0.0502], ["N", 0.0, 0.5, 0.0638], ["N", 0.1667, 0.8333, 0.0638], ["N", 0.0, 0.0, 0.0638], ["N", 0.1667, 0.3333, 0.0638], ["N", 0.3333, 0.6667, 0.0638], ["N", 0.3333, 0.1667, 0.0638], ["N", 0.5, 0.5, 0.0638], ["N", 0.6667, 0.8333, 0.0638], ["N", 0.5, 0.0, 0.0638], ["N", 0.6667, 0.3333, 0.0638], ["N", 0.8333, 0.6667, 0.0638], ["N", 0.8333, 0.1667, 0.0638], ["Ga", 0.0, 0.5, 0.1024], ["Ga", 0.1667, 0.8333, 0.1024], ["Ga", 0.0, 0.0, 0.1024], ["Ga", 0.1667, 0.3333, 0.1024], ["Ga", 0.3333, 0.6667, 0.1024], ["Ga", 0.3333, 0.1667, 0.1024], ["Ga", 0.5, 0.5, 0.1024], ["Ga", 0.6667, 0.8333, 0.1024], ["Ga", 0.5, 0.0, 0.1024], ["Ga", 0.6667, 0.3333, 0.1024], ["Ga", 0.8333, 0.6667, 0.1024], ["Ga", 0.8333, 0.1667, 0.1024], ["N", 0.1667, 0.6667, 0.115], ["N", 0.3333, 1.0, 0.115], ["N", 0.1667, 0.1667, 0.115], ["N", 0.3333, 0.5, 0.115], ["N", 0.5, 0.8333, 0.115], ["N", 0.5, 0.3333, 0.115], ["N", 0.6667, 0.6667, 0.115], ["N", 0.8333, 1.0, 0.115], ["N", 0.6667, 0.1667, 0.115], ["N", 0.8333, 0.5, 0.115], ["N", 0.0, 0.8333, 0.115], ["N", 1.0, 0.3333, 0.115], ["Ga", 0.1667, 0.6667, 0.1536], ["Ga", 0.3333, 1.0, 0.1536], ["Ga", 0.1667, 0.1667, 0.1536], ["Ga", 0.3333, 0.5, 0.1536], ["Ga", 0.5, 0.8333, 0.1536], ["Ga", 0.5, 0.3333, 0.1536], ["Ga", 0.6667, 0.6667, 0.1536], ["Ga", 0.8333, 1.0, 0.1536], ["Ga", 0.6667, 0.1667, 0.1536], ["Ga", 0.8333, 0.5, 0.1536], ["Ga", 0.0, 0.8333, 0.1536], ["Ga", 1.0, 0.3333, 0.1536], ["N", 0.0, 0.5, 0.1662], ["N", 0.1667, 0.8333, 0.1662], ["N", 0.0, 0.0, 0.1662], ["N", 0.1667, 0.3333, 0.1662], ["N", 0.3333, 0.6667, 0.1662], ["N", 0.3333, 0.1667, 0.1662], ["N", 0.5, 0.5, 0.1662], ["N", 0.6667, 0.8333, 0.1662], ["N", 0.5, 0.0, 0.1662], ["N", 0.6667, 0.3333, 0.1662], ["N", 0.8333, 0.6667, 0.1662], ["N", 0.8333, 0.1667, 0.1662], ["Ga", 0.0, 0.5, 0.2048], ["Ga", 0.1667, 0.8333, 0.2048], ["Ga", 0.0, 0.0, 0.2048], ["Ga", 0.1667, 0.3333, 0.2048], ["Ga", 0.3333, 0.6667, 0.2048], ["Ga", 0.3333, 0.1667, 0.2048], ["Ga", 0.5, 0.5, 0.2048], ["Ga", 0.6667, 0.8333, 0.2048], ["Ga", 0.5, 0.0, 0.2048], ["Ga", 0.6667, 0.3333, 0.2048], ["Ga", 0.8333, 0.6667, 0.2048], ["Ga", 0.8333, 0.1667, 0.2048], ["N", 0.1667, 0.6667, 0.2174], ["N", 0.3333, 1.0, 0.2174], ["N", 0.1667, 0.1667, 0.2174], ["N", 0.3333, 0.5, 0.2174], ["N", 0.5, 0.8333, 0.2174], ["N", 0.5, 0.3333, 0.2174], ["N", 0.6667, 0.6667, 0.2174], ["N", 0.8333, 1.0, 0.2174], ["N", 0.6667, 0.1667, 0.2174], ["N", 0.8333, 0.5, 0.2174], ["N", 0.0, 0.8333, 0.2174], ["N", 1.0, 0.3333, 0.2174], ["H", 0.3333, 1.0, 0.2375], ["H", 0.1667, 0.1667, 0.2375], ["H", 0.3333, 0.5, 0.2375], ["H", 0.5, 0.8333, 0.2375], ["H", 0.6667, 0.6667, 0.2375], ["H", 0.6667, 0.1667, 0.2375], ["H", 0.8333, 0.5, 0.2375], ["H", 0.0, 0.8333, 0.2375], ["H", 1.0, 0.3333, 0.2375], ["O", 0.5673, 0.6185, 0.8503], ["N", 0.4758, 0.8202, 0.8001], ["La", 0.8689, 0.9136, 0.7659], ["Be", 0.6722, 0.3704, 0.6586], ["O", 0.2827, 0.7958, 0.8599], ["N", 0.17, 0.8726, 0.9096], ["La", 0.5224, 0.2104, 0.8123], ["La", 0.0019, 0.3905, 0.6197], ["La", 0.6979, 0.0028, 0.8143], ["La", 0.8652, 0.0056, 0.6103], ["La", 0.7407, 0.7978, 0.8817], ["O", 0.1429, 0.3418, 0.9607], ["La", 0.6955, 0.0818, 0.6709], ["O", 0.0454, 0.5727, 0.6885], ["O", 0.3519, 0.7472, 0.7248], ["N", 0.391, 0.1813, 0.7475], ["N", 0.8512, 0.7379, 0.9616], ["N", 0.1877, 0.5852, 0.7859], ["O", 0.5078, 0.4782, 0.9616], ["La", 0.9096, 0.6893, 0.7132], ["O", 0.8468, 0.6913, 0.8998], ["La", 0.9283, 0.3359, 0.9462], ["O", 0.2131, 0.4499, 0.6462], ["O", 0.596, 0.0973, 0.843], ["Be", 0.702, 0.1566, 0.6159], ["Be", 0.8089, 0.3886, 0.7062], ["La", 0.7633, 0.6156, 0.8245], ["O", 0.6934, 0.3358, 0.9613], ["La", 0.2299, 0.7707, 0.8145], ["N", 0.928, 0.14, 0.653], ["O", 0.8988, 0.8384, 0.6375], ["N", 0.4969, 0.1691, 0.579], ["O", 0.9119, 0.3791, 0.9012], ["La", 0.6776, 0.4184, 0.6049], ["La", 0.3558, 0.6398, 0.8726], ["La", 0.3296, 0.1234, 0.7007], ["O", 0.9184, 0.1403, 0.7838], ["O", 0.6466, 0.1424, 0.784], ["N", 0.1261, 0.4911, 0.8539], ["La", 0.4136, 0.0657, 0.6308], ["La", 0.2239, 0.7606, 0.9447], ["Be", 0.9165, 0.5306, 0.6688], ["N", 0.1747, 0.0014, 0.9737], ["O", 0.2266, 0.62, 0.9116], ["O", 0.7535, 0.6847, 0.7462], ["O", 0.0739, 0.3676, 0.7373], ["La", 0.0532, 0.3702, 0.8109], ["N", 0.6826, 0.9405, 0.7438], ["La", 0.0561, 0.299, 0.8798], ["La", 0.2158, 0.2749, 0.751], ["O", 0.2561, 0.1271, 0.65], ["O", 0.035, 0.5574, 0.5883], ["La", 0.3435, 0.5024, 0.9363], ["O", 0.4452, 0.0213, 0.6769], ["O", 0.8361, 0.4523, 0.7365], ["O", 0.7996, 0.1163, 0.9639], ["O", 0.4839, 0.4561, 0.591], ["La", 0.13, 0.1057, 0.8185], ["La", 0.035, 0.7599, 0.6123], ["O", 0.9824, 0.1631, 0.8427], ["La", 0.2699, 0.7799, 0.6787], ["N", 0.8229, 0.2506, 0.7019], ["N", 0.2821, 0.8234, 0.6312], ["N", 0.1581, 0.193, 0.7054], ["La", 0.4696, 0.9295, 0.7606], ["La", 0.4227, 0.578, 0.7939], ["La", 0.0653, 0.3329, 0.687], ["O", 0.649, 0.8217, 0.5918], ["O", 0.8025, 0.8416, 0.8085], ["O", 0.8418, 0.9758, 0.911], ["O", 0.1503, 0.3246, 0.5927], ["La", 0.6069, 0.4306, 0.7509], ["La", 0.4584, 0.3795, 0.8678], ["La", 0.3053, 0.3338, 0.6258], ["O", 0.552, 0.7084, 0.9086], ["O", 0.3179, 0.9916, 0.7907], ["O", 0.0371, 0.9732, 0.5892], ["La", 0.4559, 0.7613, 0.6213], ["N", 0.5485, 0.3219, 0.9041], ["N", 0.6926, 0.2611, 0.6385], ["O", 0.9951, 0.7005, 0.8373], ["O", 0.2893, 0.4078, 0.8914], ["O", 0.1248, 0.0432, 0.7719], ["N", 0.7633, 0.4734, 0.6841], ["O", 0.5657, 0.4136, 0.6441], ["O", 0.4423, 0.5144, 0.7505], ["La", 0.0011, 0.914, 0.9336], ["O", 0.6013, 0.9999, 0.6246], ["O", 0.6586, 0.3892, 0.8464], ["N", 0.801, 0.7936, 0.6936], ["O", 0.379, 0.6896, 0.9629], ["O", 0.9266, 0.5636, 0.6392], ["La", 0.5872, 0.7374, 0.7195], ["O", 0.0234, 0.5538, 0.9631], ["La", 0.6992, 0.6645, 0.6565], ["La", 0.693, 0.2524, 0.8802], ["La", 0.6249, 0.9309, 0.9369], ["La", 0.4754, 0.1691, 0.9413], ["O", 0.3287, 0.1518, 0.8464], ["La", 0.1296, 0.5844, 0.7426], ["La", 0.7122, 0.5391, 0.9365], ["O", 0.6072, 0.4549, 0.7944], ["O", 0.1437, 0.8828, 0.6982], ["La", 0.0428, 0.6468, 0.88], ["O", 0.8198, 0.642, 0.5893], ["O", 0.535, 0.7488, 0.6622], ["N", 0.5487, 0.0522, 0.9102], ["Be", 0.2783, 0.0657, 0.7684], ["La", 0.016, 0.0005, 0.6734], ["N", 0.241, 0.3337, 0.8032], ["La", 0.8225, 0.2096, 0.7476], ["La", 0.3547, 0.0014, 0.88], ["N", 0.8212, 0.2015, 0.593], ["O", 0.4674, 0.9794, 0.9645]]}, "structure_after_r2scan": {"lattice_angstrom": [[9.567, 5.524, 0.0], [-9.567, 5.524, 0.0], [0.0, 0.0, 50.738]], "sites_fractional": [["Ga", 0.9968, 0.4982, 0.5544], ["Ga", 0.1629, 0.8301, 0.5446], ["Ga", 0.0104, 0.998, 0.5546], ["Ga", 0.1624, 0.3289, 0.5566], ["Ga", 0.3331, 0.6682, 0.5465], ["Ga", 0.3513, 0.1704, 0.5547], ["Ga", 0.4975, 0.4966, 0.5557], ["Ga", 0.6656, 0.8319, 0.5559], ["Ga", 0.5003, 0.0211, 0.5552], ["Ga", 0.6465, 0.3094, 0.5498], ["Ga", 0.8238, 0.658, 0.5536], ["Ga", 0.8316, 0.1737, 0.5572], ["N", 0.1643, 0.6635, 0.5387], ["N", 0.3279, 0.9959, 0.5389], ["N", 0.1766, 0.1688, 0.5424], ["N", 0.331, 0.4989, 0.5419], ["N", 0.499, 0.8423, 0.5429], ["N", 0.4983, 0.3392, 0.5381], ["N", 0.6607, 0.6653, 0.5411], ["N", 0.8383, 0.0018, 0.5435], ["N", 0.6696, 0.1593, 0.5381], ["N", 0.8238, 0.4882, 0.5414], ["N", 0.9927, 0.8241, 0.5396], ["N", 0.0013, 0.3341, 0.5414], ["Ga", 0.1649, 0.6642, 0.5], ["Ga", 0.3352, 0.0022, 0.5008], ["Ga", 0.1689, 0.1676, 0.5034], ["Ga", 0.333, 0.4964, 0.5023], ["Ga", 0.503, 0.8378, 0.5025], ["Ga", 0.4996, 0.3347, 0.501], ["Ga", 0.6651, 0.666, 0.5028], ["Ga", 0.8343, 0.0016, 0.504], ["Ga", 0.6685, 0.1659, 0.501], ["Ga", 0.8318, 0.4981, 0.5026], ["Ga", 0.9962, 0.8326, 0.5011], ["Ga", 0.9996, 0.3323, 0.5032], ["N", 0.0, 0.5, 0.4892], ["N", 0.1667, 0.8333, 0.4892], ["N", 0.0, 0.0, 0.4892], ["N", 0.1667, 0.3333, 0.4892], ["N", 0.3333, 0.6667, 0.4892], ["N", 0.3333, 0.1667, 0.4892], ["N", 0.5, 0.5, 0.4892], ["N", 0.6667, 0.8333, 0.4892], ["N", 0.5, 0.0, 0.4892], ["N", 0.6667, 0.3333, 0.4892], ["N", 0.8333, 0.6667, 0.4892], ["N", 0.8333, 0.1667, 0.4892], ["Ga", 0.0, 0.5, 0.4506], ["Ga", 0.1667, 0.8333, 0.4506], ["Ga", 0.0, 0.0, 0.4506], ["Ga", 0.1667, 0.3333, 0.4506], ["Ga", 0.3333, 0.6667, 0.4506], ["Ga", 0.3333, 0.1667, 0.4506], ["Ga", 0.5, 0.5, 0.4506], ["Ga", 0.6667, 0.8333, 0.4506], ["Ga", 0.5, 0.0, 0.4506], ["Ga", 0.6667, 0.3333, 0.4506], ["Ga", 0.8333, 0.6667, 0.4506], ["Ga", 0.8333, 0.1667, 0.4506], ["N", 0.1667, 0.6667, 0.438], ["N", 0.3333, 1.0, 0.438], ["N", 0.1667, 0.1667, 0.438], ["N", 0.3333, 0.5, 0.438], ["N", 0.5, 0.8333, 0.438], ["N", 0.5, 0.3333, 0.438], ["N", 0.6667, 0.6667, 0.438], ["N", 0.8333, 1.0, 0.438], ["N", 0.6667, 0.1667, 0.438], ["N", 0.8333, 0.5, 0.438], ["N", 0.0, 0.8333, 0.438], ["N", 1.0, 0.3333, 0.438], ["Ga", 0.1667, 0.6667, 0.3994], ["Ga", 0.3333, 1.0, 0.3994], ["Ga", 0.1667, 0.1667, 0.3994], ["Ga", 0.3333, 0.5, 0.3994], ["Ga", 0.5, 0.8333, 0.3994], ["Ga", 0.5, 0.3333, 0.3994], ["Ga", 0.6667, 0.6667, 0.3994], ["Ga", 0.8333, 1.0, 0.3994], ["Ga", 0.6667, 0.1667, 0.3994], ["Ga", 0.8333, 0.5, 0.3994], ["Ga", 0.0, 0.8333, 0.3994], ["Ga", 1.0, 0.3333, 0.3994], ["N", 0.0, 0.5, 0.3868], ["N", 0.1667, 0.8333, 0.3868], ["N", 0.0, 0.0, 0.3868], ["N", 0.1667, 0.3333, 0.3868], ["N", 0.3333, 0.6667, 0.3868], ["N", 0.3333, 0.1667, 0.3868], ["N", 0.5, 0.5, 0.3868], ["N", 0.6667, 0.8333, 0.3868], ["N", 0.5, 0.0, 0.3868], ["N", 0.6667, 0.3333, 0.3868], ["N", 0.8333, 0.6667, 0.3868], ["N", 0.8333, 0.1667, 0.3868], ["Ga", 0.0, 0.5, 0.3482], ["Ga", 0.1667, 0.8333, 0.3482], ["Ga", 0.0, 0.0, 0.3482], ["Ga", 0.1667, 0.3333, 0.3482], ["Ga", 0.3333, 0.6667, 0.3482], ["Ga", 0.3333, 0.1667, 0.3482], ["Ga", 0.5, 0.5, 0.3482], ["Ga", 0.6667, 0.8333, 0.3482], ["Ga", 0.5, 0.0, 0.3482], ["Ga", 0.6667, 0.3333, 0.3482], ["Ga", 0.8333, 0.6667, 0.3482], ["Ga", 0.8333, 0.1667, 0.3482], ["N", 0.1667, 0.6667, 0.3356], ["N", 0.3333, 1.0, 0.3356], ["N", 0.1667, 0.1667, 0.3356], ["N", 0.3333, 0.5, 0.3356], ["N", 0.5, 0.8333, 0.3356], ["N", 0.5, 0.3333, 0.3356], ["N", 0.6667, 0.6667, 0.3356], ["N", 0.8333, 1.0, 0.3356], ["N", 0.6667, 0.1667, 0.3356], ["N", 0.8333, 0.5, 0.3356], ["N", 0.0, 0.8333, 0.3356], ["N", 1.0, 0.3333, 0.3356], ["H", 0.3333, 1.0, 0.3155], ["H", 0.1667, 0.1667, 0.3155], ["H", 0.3333, 0.5, 0.3155], ["H", 0.5, 0.8333, 0.3155], ["H", 0.6667, 0.6667, 0.3155], ["H", 0.6667, 0.1667, 0.3155], ["H", 0.8333, 0.5, 0.3155], ["H", 0.0, 0.8333, 0.3155], ["H", 1.0, 0.3333, 0.3155], ["Ga", 0.0046, 0.5181, 0.9994], ["Ga", 0.1696, 0.8571, 0.0014], ["Ga", 0.0192, 0.9976, 0.9991], ["Ga", 0.1624, 0.3375, 0.9974], ["Ga", 0.3445, 0.6726, 0.9989], ["Ga", 0.314, 0.1497, 0.9999], ["Ga", 0.4987, 0.4934, 0.9981], ["Ga", 0.674, 0.8313, 0.006], ["Ga", 0.4998, 0.0005, 0.0004], ["Ga", 0.672, 0.334, 0.9984], ["Ga", 0.8374, 0.6785, 0.9972], ["Ga", 0.8289, 0.1577, 0.9996], ["N", 0.1779, 0.6822, 0.0108], ["N", 0.3415, 0.0041, 0.0154], ["N", 0.1646, 0.1769, 0.0132], ["N", 0.3337, 0.5005, 0.0112], ["N", 0.5086, 0.8375, 0.0131], ["N", 0.4953, 0.3236, 0.0103], ["N", 0.6628, 0.6597, 0.0127], ["N", 0.8444, 0.9987, 0.0119], ["N", 0.6681, 0.1664, 0.0125], ["N", 0.8324, 0.5064, 0.0116], ["N", 0.9972, 0.8298, 0.0153], ["N", 0.9951, 0.3386, 0.0105], ["Ga", 0.1685, 0.6696, 0.0503], ["Ga", 0.3343, 0.0007, 0.0524], ["Ga", 0.1665, 0.1686, 0.0511], ["Ga", 0.3332, 0.4992, 0.0501], ["Ga", 0.4996, 0.8339, 0.0517], ["Ga", 0.499, 0.3309, 0.0498], ["Ga", 0.6664, 0.6636, 0.0514], ["Ga", 0.837, 0.0016, 0.0513], ["Ga", 0.6665, 0.1671, 0.0508], ["Ga", 0.833, 0.5013, 0.0502], ["Ga", 0.999, 0.8324, 0.0522], ["Ga", 0.9998, 0.3344, 0.0499], ["N", 0.0, 0.5, 0.0638], ["N", 0.1667, 0.8333, 0.0638], ["N", 0.0, 0.0, 0.0638], ["N", 0.1667, 0.3333, 0.0638], ["N", 0.3333, 0.6667, 0.0638], ["N", 0.3333, 0.1667, 0.0638], ["N", 0.5, 0.5, 0.0638], ["N", 0.6667, 0.8333, 0.0638], ["N", 0.5, 0.0, 0.0638], ["N", 0.6667, 0.3333, 0.0638], ["N", 0.8333, 0.6667, 0.0638], ["N", 0.8333, 0.1667, 0.0638], ["Ga", 0.0, 0.5, 0.1024], ["Ga", 0.1667, 0.8333, 0.1024], ["Ga", 0.0, 0.0, 0.1024], ["Ga", 0.1667, 0.3333, 0.1024], ["Ga", 0.3333, 0.6667, 0.1024], ["Ga", 0.3333, 0.1667, 0.1024], ["Ga", 0.5, 0.5, 0.1024], ["Ga", 0.6667, 0.8333, 0.1024], ["Ga", 0.5, 0.0, 0.1024], ["Ga", 0.6667, 0.3333, 0.1024], ["Ga", 0.8333, 0.6667, 0.1024], ["Ga", 0.8333, 0.1667, 0.1024], ["N", 0.1667, 0.6667, 0.115], ["N", 0.3333, 1.0, 0.115], ["N", 0.1667, 0.1667, 0.115], ["N", 0.3333, 0.5, 0.115], ["N", 0.5, 0.8333, 0.115], ["N", 0.5, 0.3333, 0.115], ["N", 0.6667, 0.6667, 0.115], ["N", 0.8333, 1.0, 0.115], ["N", 0.6667, 0.1667, 0.115], ["N", 0.8333, 0.5, 0.115], ["N", 0.0, 0.8333, 0.115], ["N", 1.0, 0.3333, 0.115], ["Ga", 0.1667, 0.6667, 0.1536], ["Ga", 0.3333, 1.0, 0.1536], ["Ga", 0.1667, 0.1667, 0.1536], ["Ga", 0.3333, 0.5, 0.1536], ["Ga", 0.5, 0.8333, 0.1536], ["Ga", 0.5, 0.3333, 0.1536], ["Ga", 0.6667, 0.6667, 0.1536], ["Ga", 0.8333, 1.0, 0.1536], ["Ga", 0.6667, 0.1667, 0.1536], ["Ga", 0.8333, 0.5, 0.1536], ["Ga", 0.0, 0.8333, 0.1536], ["Ga", 1.0, 0.3333, 0.1536], ["N", 0.0, 0.5, 0.1662], ["N", 0.1667, 0.8333, 0.1662], ["N", 0.0, 0.0, 0.1662], ["N", 0.1667, 0.3333, 0.1662], ["N", 0.3333, 0.6667, 0.1662], ["N", 0.3333, 0.1667, 0.1662], ["N", 0.5, 0.5, 0.1662], ["N", 0.6667, 0.8333, 0.1662], ["N", 0.5, 0.0, 0.1662], ["N", 0.6667, 0.3333, 0.1662], ["N", 0.8333, 0.6667, 0.1662], ["N", 0.8333, 0.1667, 0.1662], ["Ga", 0.0, 0.5, 0.2048], ["Ga", 0.1667, 0.8333, 0.2048], ["Ga", 0.0, 0.0, 0.2048], ["Ga", 0.1667, 0.3333, 0.2048], ["Ga", 0.3333, 0.6667, 0.2048], ["Ga", 0.3333, 0.1667, 0.2048], ["Ga", 0.5, 0.5, 0.2048], ["Ga", 0.6667, 0.8333, 0.2048], ["Ga", 0.5, 0.0, 0.2048], ["Ga", 0.6667, 0.3333, 0.2048], ["Ga", 0.8333, 0.6667, 0.2048], ["Ga", 0.8333, 0.1667, 0.2048], ["N", 0.1667, 0.6667, 0.2174], ["N", 0.3333, 1.0, 0.2174], ["N", 0.1667, 0.1667, 0.2174], ["N", 0.3333, 0.5, 0.2174], ["N", 0.5, 0.8333, 0.2174], ["N", 0.5, 0.3333, 0.2174], ["N", 0.6667, 0.6667, 0.2174], ["N", 0.8333, 1.0, 0.2174], ["N", 0.6667, 0.1667, 0.2174], ["N", 0.8333, 0.5, 0.2174], ["N", 0.0, 0.8333, 0.2174], ["N", 1.0, 0.3333, 0.2174], ["H", 0.3333, 1.0, 0.2375], ["H", 0.1667, 0.1667, 0.2375], ["H", 0.3333, 0.5, 0.2375], ["H", 0.5, 0.8333, 0.2375], ["H", 0.6667, 0.6667, 0.2375], ["H", 0.6667, 0.1667, 0.2375], ["H", 0.8333, 0.5, 0.2375], ["H", 0.0, 0.8333, 0.2375], ["H", 1.0, 0.3333, 0.2375], ["O", 0.5634, 0.6194, 0.8502], ["N", 0.4736, 0.8203, 0.8015], ["La", 0.8665, 0.9138, 0.7658], ["Be", 0.6671, 0.3658, 0.6591], ["O", 0.2749, 0.7939, 0.8603], ["N", 0.1681, 0.8765, 0.9101], ["La", 0.5166, 0.2083, 0.8117], ["La", 0.0038, 0.3939, 0.6202], ["La", 0.7001, 0.0064, 0.8147], ["La", 0.8614, 0.0049, 0.611], ["La", 0.7368, 0.7967, 0.8812], ["O", 0.1471, 0.3452, 0.9608], ["La", 0.6914, 0.0726, 0.6715], ["O", 0.0412, 0.5702, 0.688], ["O", 0.3511, 0.7463, 0.7246], ["N", 0.3885, 0.1845, 0.7483], ["N", 0.8479, 0.7411, 0.9623], ["N", 0.1829, 0.5884, 0.7857], ["O", 0.5086, 0.4797, 0.9619], ["La", 0.9055, 0.687, 0.7139], ["O", 0.8448, 0.6946, 0.9009], ["La", 0.931, 0.3378, 0.9453], ["O", 0.2132, 0.4531, 0.646], ["O", 0.5957, 0.1018, 0.8432], ["Be", 0.7022, 0.1565, 0.6166], ["Be", 0.8032, 0.3857, 0.706], ["La", 0.7573, 0.6164, 0.8234], ["O", 0.6936, 0.3346, 0.9616], ["La", 0.2292, 0.7745, 0.8143], ["N", 0.929, 0.138, 0.6527], ["O", 0.893, 0.8364, 0.6374], ["N", 0.4986, 0.17, 0.579], ["O", 0.906, 0.3829, 0.9015], ["La", 0.677, 0.417, 0.6059], ["La", 0.3504, 0.6368, 0.8712], ["La", 0.327, 0.1192, 0.7019], ["O", 0.9226, 0.1427, 0.783], ["O", 0.6452, 0.1422, 0.7843], ["N", 0.1203, 0.489, 0.8539], ["La", 0.4147, 0.0667, 0.6315], ["La", 0.2254, 0.7622, 0.9439], ["Be", 0.9119, 0.5305, 0.6689], ["N", 0.1728, 0.0012, 0.974], ["O", 0.2254, 0.6193, 0.912], ["O", 0.7493, 0.6837, 0.7472], ["O", 0.0686, 0.3672, 0.7366], ["La", 0.0486, 0.3741, 0.8104], ["N", 0.678, 0.9379, 0.7441], ["La", 0.0483, 0.2982, 0.8791], ["La", 0.2079, 0.2721, 0.7509], ["O", 0.2512, 0.1229, 0.6491], ["O", 0.0395, 0.5598, 0.5881], ["La", 0.3479, 0.506, 0.9353], ["O", 0.4414, 0.0176, 0.677], ["O", 0.8291, 0.4462, 0.7363], ["O", 0.8028, 0.1188, 0.9639], ["O", 0.4807, 0.451, 0.5909], ["La", 0.1176, 0.1048, 0.8183], ["La", 0.033, 0.7604, 0.6131], ["O", 0.9668, 0.1609, 0.8426], ["La", 0.2694, 0.7763, 0.679], ["N", 0.8166, 0.2474, 0.7013], ["N", 0.2804, 0.8215, 0.6307], ["N", 0.1548, 0.1906, 0.7053], ["La", 0.4678, 0.9273, 0.761], ["La", 0.4165, 0.5788, 0.7934], ["La", 0.0607, 0.3293, 0.687], ["O", 0.6442, 0.817, 0.5915], ["O", 0.8118, 0.8505, 0.8098], ["O", 0.8377, 0.9764, 0.9106], ["O", 0.1492, 0.3239, 0.5925], ["La", 0.6003, 0.4272, 0.7505], ["La", 0.4524, 0.3784, 0.8671], ["La", 0.3016, 0.3312, 0.6266], ["O", 0.5482, 0.7115, 0.9083], ["O", 0.3152, 0.9889, 0.79], ["O", 0.0363, 0.9731, 0.5892], ["La", 0.4546, 0.7593, 0.6224], ["N", 0.5448, 0.3269, 0.9047], ["N", 0.6887, 0.2578, 0.639], ["O", 0.9851, 0.6941, 0.838], ["O", 0.2837, 0.4074, 0.8912], ["O", 0.1222, 0.0409, 0.7721], ["N", 0.7591, 0.4725, 0.6841], ["O", 0.5592, 0.4064, 0.6446], ["O", 0.4347, 0.5116, 0.75], ["La", 0.9981, 0.9142, 0.933], ["O", 0.6072, 0.9986, 0.625], ["O", 0.6543, 0.3928, 0.8467], ["N", 0.7989, 0.7891, 0.6937], ["O", 0.3806, 0.69, 0.963], ["O", 0.9217, 0.5612, 0.639], ["La", 0.5818, 0.735, 0.7195], ["O", 0.0194, 0.5539, 0.9633], ["La", 0.695, 0.6622, 0.6574], ["La", 0.6886, 0.2572, 0.8795], ["La", 0.6238, 0.9322, 0.9358], ["La", 0.4731, 0.1672, 0.9404], ["O", 0.3211, 0.1491, 0.8467], ["La", 0.1276, 0.5852, 0.742], ["La", 0.7142, 0.5382, 0.9365], ["O", 0.6044, 0.4488, 0.7942], ["O", 0.1431, 0.8794, 0.6991], ["La", 0.037, 0.6452, 0.8794], ["O", 0.82, 0.6403, 0.5891], ["O", 0.5312, 0.7529, 0.6643], ["N", 0.5463, 0.0532, 0.91], ["Be", 0.2749, 0.0648, 0.7684], ["La", 0.0154, 0.9972, 0.6731], ["N", 0.2337, 0.3364, 0.805], ["La", 0.8174, 0.2087, 0.7472], ["La", 0.3496, 0.0009, 0.8794], ["N", 0.8194, 0.2054, 0.5931], ["O", 0.466, 0.9788, 0.9647]]}, "definitions": "The barrier for holes is the channel's valence edge less the insulator's, and that for electrons is the insulator's conduction edge less the channel's. By our own rule, the glass's valence edge passes over one filled level for every 20 anions, which in oxides usually puts it 0.2 to 0.7 eV under the highest, and with nitrogen can put it further. Its conduction edge passes over up to as many empty levels that are spread over fewer than ten atoms.", "run_times": ["r²SCAN and HSE06 on the channel's crystal (4 atoms): 11 s on 16 vCPUs (Intel Xeon).", "melt, quench and vibrations of the glass with PET-MAD, 6 runs (95 atoms): 793 to 861 s each on 4 vCPUs (Intel Xeon).", "r²SCAN relaxation of the glass in the DFT code, 6 runs (95 atoms): 405 to 905 s each on 16 vCPUs (Intel Xeon).", "levels of the glass in the DFT code, once with HSE06 and twice with dielectric-dependent PBE0, 6 runs (95 atoms): 478 to 584 s each on 16 vCPUs (Intel Xeon).", "melt and quench of the insulator on the channel with PET-MAD, 10 runs (282 atoms): 1,206 to 2,234 s each on 16 vCPUs (AMD EPYC).", "r²SCAN relaxation of the stack in the DFT code, 10 runs (372 atoms): 878 to 3,690 s each on 16 vCPUs (Intel Xeon)."]}